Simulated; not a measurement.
{"formula": "C20H20S2", "space_group": "P-1", "property": "spin–orbit splittings at the band edges", "method": {"name": "r²SCAN with spin–orbit coupling", "program": "dft", "known_error": "In our tests on 11 semiconductors with no atom heavier than tellurium, r²SCAN's split-off energies were typically 5% under the measured ones (in Carrier and Wei, arXiv:cond-mat/0403409), while its gaps are usually too narrow, and its spin splittings have had only one test against measurement (Sakano et al., arXiv:1205.3005)."}, "notes": ["The bands, and so the gap, were made self-consistent with spin–orbit coupling, with no atom moved.", "The crystal has an inversion, which with time reversal keeps every level twofold, so no band's spins are split.", "Coordinates of k are in the reciprocal axes of the conventional cell.", "The remaining notes are on the crystal's structure and ground state.", "In a crystal of molecules, the gap in r²SCAN+rVV10 was typically 35 to 45% narrower than by G₀W₀ in our tests."], "values": {"r²SCAN_gap_without_the_coupling_eV": 2.82, "r²SCAN_gap_with_the_coupling_eV": 2.82, "valence_top_at": "near k = (0.5, −0.08, 0.38)", "conduction_bottom_at": "zone-boundary point k = (0.5, 0.5, 0)", "valence_spin_splitting_meV": 0, "valence_spin_splitting_coefficient_α_eV_Å": 0, "conduction_spin_splitting_meV": 0, "conduction_spin_splitting_coefficient_α_eV_Å": 0}, "structure": {"cell": {"a": 4.493, "b": 7.198, "c": 12.607, "alpha": 77.5, "beta": 84.03, "gamma": 81.85}, "sites": [["C", "2i", 0.0312, 0.1215, 0.1352], ["C", "2i", 0.0954, 0.6859, 0.7281], ["C", "2i", 0.0877, 0.4483, 0.2167], ["C", "2i", 0.1271, 0.8496, 0.7679], ["C", "2i", 0.1491, 0.1322, 0.612], ["C", "2i", 0.2165, 0.2557, 0.0792], ["C", "2i", 0.2466, 0.4216, 0.1185], ["C", "2i", 0.3181, 0.9963, 0.7033], ["C", "2i", 0.3364, 0.2838, 0.5461], ["C", "2i", 0.4432, 0.5367, 0.0452], ["H", "2i", 0.0086, -0.0042, 0.1037], ["H", "2i", 0.0607, 0.8001, 0.3527], ["H", "2i", 0.0802, 0.0476, 0.5584], ["H", "2i", 0.1063, 0.5749, 0.248], ["H", "2i", 0.2217, 0.6644, 0.6526], ["H", "2i", 0.215, 0.3768, 0.4798], ["H", "2i", 0.3884, 0.0797, 0.7572], ["H", "2i", 0.399, 0.3739, 0.5978], ["H", "2i", 0.5246, 0.9245, 0.6681], ["H", "2i", 0.5454, 0.2167, 0.5104], ["S", "2i", 0.4305, 0.2465, 0.9562]], "relaxed_in": "r²SCAN+rVV10", "starting_structure": "a measured one from the Crystallography Open Database"}, "ground_state": {"method": "r²SCAN+rVV10", "program": "dft", "energy_above_hull_meV_per_atom": 103, "magnetic_order": "none"}, "notes_on_the_results": {"notes": ["Without the coupling, neither edge is a threefold level that lies clear of the other bands, so no split-off energy is given.", "The remaining notes are on the crystal's structure and ground state.", "Its volume ends 7% smaller than in the measured structure from which it began. The calculation leaves out thermal and zero-point expansion."]}, "run_times": {"this_property": ["r²SCAN single point, 2 runs (42 atoms): 6 s (30 k-points) and 20 s (120 k-points) on 16 vCPUs (AMD EPYC).", "r²SCAN single point with band energies, 3 runs (42 atoms, 30 k-points): from 7 s (bands at 15 k-points) to 13 s (bands at 131 k-points) on 16 vCPUs (AMD EPYC), summing to 30 s.", "r²SCAN+SOC single point with band energies (42 atoms, 30 k-points, with a search for the band edges over many further k-points): 19 s on 16 vCPUs (AMD EPYC).", "Together these used 20 vCPU-minutes."]}}